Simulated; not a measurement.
{"formula": "CaRh3Sb2", "space_group": "C2/m", "property": "relaxed structure and formation energy", "method": {"name": "r²SCAN", "program": "dft", "known_error": "On compounds other than oxides and halides in our tests, it missed measured formation enthalpies by 0.06 eV per atom and volumes by 1.6% on average. Its competing phases and elements may have used any of our builds. Put on one zero, their energies agreed within 0.13 meV per atom in nine of ten, but about one magnetic run in fifty ended in another state."}, "notes": ["A learned potential took the relaxation's first steps, and DFT finished it. No distortion of lower symmetry was looked for, except any that an order of spins or orbitals brings, so the crystal may be unstable against one.", "The values with spin–orbit coupling rest on a further run, with no atom moved. All the others leave it out.", "The hull is built from a list of measured and predicted phases of these elements, in the same method. Most of those were relaxed by a learned potential and then loosely by DFT, which in a few left the potential's cell as it was.", "In our tests the cohesive energies of 22 transition metals missed by 0.4 eV per atom on average, and a compound carries its elements' errors in proportion.", "The states at the Fermi level are averaged over about 0.1 eV.", "A label such as Ca1 counts that element's sites, in the structure's order.", "The formation energy is relative to fcc Ca, fcc Rh and rhombohedral Sb.", "Our list of phases has no other structure of this formula, so none was compared."], "structure": {"cell": {"a": 17.175, "b": 4.175, "c": 10.211, "beta": 107.17}, "sites": [["Ca", "2a", 0, 0, 0], ["Ca", "4i", 0.165, 0, 0.7098], ["Rh", "2d", 0, 0.5, 0.5], ["Rh", "4i", 0.0416, 0, 0.3305], ["Rh", "4i", 0.2132, 0, 0.3931], ["Rh", "4i", 0.3177, 0, 0.037], ["Rh", "4i", 0.3818, 0, 0.7971], ["Sb", "4i", 0.1901, 0, 0.1259], ["Sb", "4i", 0.3603, 0, 0.5397], ["Sb", "4i", 0.4604, 0, 0.2187]], "relaxed_in": "r²SCAN", "before_relaxation": {"source": "a calculated one from the Alexandria database", "space_group": "C2/m", "cell": {"a": 17.318, "b": 4.211, "c": 10.256, "beta": 107.29}, "sites": [["Ca", "2a", 0, 0, 0], ["Ca", "4i", 0.1656, 0, 0.7093], ["Rh", "2d", 0, 0.5, 0.5], ["Rh", "4i", 0.0407, 0, 0.3301], ["Rh", "4i", 0.213, 0, 0.3929], ["Rh", "4i", 0.3171, 0, 0.0369], ["Rh", "4i", 0.3829, 0, 0.7993], ["Sb", "4i", 0.1897, 0, 0.1254], ["Sb", "4i", 0.3605, 0, 0.5402], ["Sb", "4i", 0.4596, 0, 0.2179]]}}, "values": {"formation_energy_eV_per_atom": -0.679, "energy_above_hull_meV_per_atom": 26, "cohesive_energy_eV_per_atom": 4.6, "band_gap_eV": 0.0, "states_at_fermi_level_per_eV_per_atom": 0.45, "unenhanced_sommerfeld_coefficient_mJ_per_K2_per_mol_of_atoms": 1.07, "density_g_per_cm3": 8.44, "volume_Å3_per_atom": 19.43, "magnetic_order": "none", "formation_energy_with_spin_orbit_eV_per_atom": -0.674, "band_gap_with_spin_orbit_eV": 0.0, "states_at_fermi_level_with_spin_orbit_per_eV_per_atom": 0.46, "dimensions_of_bonding": 3, "is_polar": false, "nearest_neighbours_Å": {"Rh–Sb": 2.53, "Ca–Sb": 3.14}, "neighbours": {"Ca1": "6 Sb (2 at 3.14 and 4 at 3.27 Å) and 6 Rh (4 at 3.21 and 2 at 3.24 Å)", "Ca2": "6 Sb (2 at 3.22, 2 at 3.23 and 2 at 3.30 Å) and 10 Rh at 3.27 to 3.66 Å", "Rh1": "4 Sb (2 at 2.55 and 2 at 2.75 Å), 4 Rh at 2.93 Å and 4 Ca at 3.66 Å", "Rh2": "4 Sb (2 at 2.58 and 2 at 2.76 Å), 5 Rh (1 at 2.83, 2 at 2.93 and 2 at 2.97 Å) and 2 Ca at 3.24 and 3.45 Å", "Rh3": "4 Sb (1 at 2.53, 2 at 2.63 and 1 at 2.64 Å), 5 Rh (1 at 2.83, 2 at 2.99 and 2 at 3.02 Å) and 3 Ca (2 at 3.34 and 1 at 3.57 Å)", "Rh4": "4 Sb (1 at 2.60, 1 at 2.61 and 2 at 2.65 Å), 3 Rh (1 at 2.97 and 2 at 3.05 Å) and 3 Ca (2 at 3.27 and 1 at 3.59 Å)", "Rh5": "4 Sb (1 at 2.54, 2 at 2.66 and 1 at 2.76 Å), 5 Rh (3 at 2.97 and 2 at 2.99 Å) and 3 Ca (2 at 3.21 and 1 at 3.56 Å)", "Sb1": "6 Rh at 2.61 to 2.66 Å and 3 Ca (1 at 3.14 and 2 at 3.30 Å)", "Sb2": "7 Rh at 2.53 to 2.76 Å and 2 Ca at 3.22 Å", "Sb3": "5 Rh at 2.58 to 2.76 Å and 4 Ca (2 at 3.23 and 2 at 3.27 Å)"}, "shortest_distances_of_other_pairs_Å": {"Sb–Sb": 3.33}, "lowest_mixture_of_other_formulas": [{"formula": "Ca5Rh19Sb12", "space_group": "P-62m", "share_of_atoms": 0.667, "formation_energy_eV_per_atom": -0.666, "structure_is_by_analogy": true}, {"formula": "Ca4Rh7Sb6", "space_group": "Im-3m", "share_of_atoms": 0.315, "formation_energy_eV_per_atom": -0.829, "structure_is_from": "Alexandria"}, {"formula": "Rh", "share_of_atoms": 0.018}], "energy_above_that_mixture_meV_per_atom": 26}, "notes_on_the_results": {"notes": ["The relaxed crystal is itself among the listed phases, one from Alexandria.", "No lower state came from starting with parallel spins."]}, "run_times": {"relaxation_and_ground_state": ["The learned potential PET-MAD, first guess at the structure, which DFT may not use (18 atoms): 10 s on 4 vCPUs (Intel Xeon).", "r²SCAN single point (18 atoms, 36 k-points, spin-polarised): 44 s on 4 vCPUs (Intel Xeon).", "r²SCAN single point, 4 runs (18 atoms): from 10 s (120 k-points, light settings) to 22 s (120 k-points, spin-polarised, light settings) on 16 vCPUs, summing to 62 s.", "r²SCAN relaxation (18 atoms, 120 k-points, 5 steps): 23 s on 16 vCPUs (AMD EPYC).", "r²SCAN single point with band energies (18 atoms, 144 k-points, bands at 229 k-points): 39 s on 16 vCPUs (AMD EPYC).", "r²SCAN single point with density of states (18 atoms, 60 k-points, 480-point k-mesh for the density of states): 41 s on 16 vCPUs (Intel Xeon).", "r²SCAN+SOC single point with density of states (18 atoms, 60 k-points, 480-point k-mesh for the density of states): 78 s on 16 vCPUs (AMD EPYC).", "Together these used 68 vCPU-minutes."]}}